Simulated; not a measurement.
{"formula": "Ca3Sb2Te2S4", "space_group": "R-3m", "property": "spin–orbit splittings at the band edges", "method": {"name": "r²SCAN with spin–orbit coupling", "program": "dft", "known_error": "In our tests on 11 semiconductors with no atom heavier than tellurium, r²SCAN's split-off energies were typically 5% under the measured ones (in Carrier and Wei, arXiv:cond-mat/0403409), while its gaps are usually too narrow, and its spin splittings have had only one test against measurement (Sakano et al., arXiv:1205.3005)."}, "notes": ["The bands, and so the gap, were made self-consistent with spin–orbit coupling, with no atom moved.", "The crystal has an inversion, which with time reversal keeps every level twofold, so no band's spins are split.", "The remaining notes are on the crystal's structure and ground state.", "The gap in r²SCAN+rVV10 is typically 20 to 30% too narrow, by our tests.", "With spin–orbit coupling a gap in r²SCAN+rVV10 is usually too narrow, so it needn't be nearer the real one than the gap without."], "caution": "The crystal's structure or ground state is in some doubt; see the notes after the results.", "values": {"r²SCAN_gap_without_the_coupling_eV": 1.32, "r²SCAN_gap_with_the_coupling_eV": 1.02, "valence_top_at": "Γ", "conduction_bottom_at": "Γ", "valence_spin_splitting_meV": 0, "valence_spin_splitting_coefficient_α_eV_Å": 0, "conduction_spin_splitting_meV": 0, "conduction_spin_splitting_coefficient_α_eV_Å": 0}, "structure": {"cell": {"a": 4.083, "c": 60.004}, "sites": [["Ca", "3a", 0, 0, 0], ["Ca", "6c", 0, 0, 0.2794], ["Sb", "6c", 0, 0, 0.4433], ["Te", "6c", 0, 0, 0.1939], ["S", "6c", 0, 0, 0.0804], ["S", "6c", 0, 0, 0.3603]], "relaxed_in": "r²SCAN+rVV10", "starting_structure": "a calculated one, made by putting other elements into a structure from the Materials Project or the Crystallography Open Database and relaxing it with the learned potential PET-OMat"}, "ground_state": {"method": "r²SCAN+rVV10", "program": "dft", "energy_above_hull_meV_per_atom": 31, "magnetic_order": "none"}, "notes_on_the_results": {"notes": ["Without the coupling, neither edge is a threefold level that lies clear of the other bands, so no split-off energy is given.", "The remaining notes are on the crystal's structure and ground state.", "The crystal's relaxation moved far from the starting structure."]}, "run_times": {"this_property": ["r²SCAN single point, 2 runs (11 atoms): 8 s (49 k-points) and 14 s (169 k-points) on 4 vCPUs (AMD EPYC).", "r²SCAN single point with band energies, 2 runs (11 atoms, 49 k-points): 7 s (bands at 3 k-points) and 11 s (bands at 28 k-points) on 4 vCPUs (AMD EPYC).", "r²SCAN+SOC single point with band energies (11 atoms, 49 k-points, with a search for the band edges over many further k-points): 9 s on 16 vCPUs (AMD EPYC).", "Together these used 5.1 vCPU-minutes."]}}